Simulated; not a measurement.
{"step": "NH3* + Cl* → NH2* + HCl*", "face": "β-Mo₂N(001)", "about": "Part of a network of reactions for the thermal atomic layer deposition of Mo2N on itself. The slab was cut from the crystal at rev-vdW-DF2's lattice (a = 4.244, c = 7.987 Å), and is 10.3 Å thick, with its lowest 67% of atoms held and Mo and N outermost. In rev-vdW-DF2 it had the lowest surface energy of 12 endings with the film's own formula, of 8 low-index faces that aren't polar, each in its smallest cell. In rev-vdW-DF2's tests of this slab with Cl, CO and an adatom, a finer k-mesh than the energies' moved an energy of adsorption by up to 0.03 eV (1.3%), a wider cell (where the site was the same) by 0.01 eV (0.4%), and more held layers by 0.01 eV (0.6%), where the percentages are of those energies' mean size. In rev-vdW-DF2 3.5% of the bulk crystal's phonon modes are imaginary, down to 125i cm⁻¹, so it may distort, though this slab didn't. By that functional's static energies this ending would take up more N wherever the film is stable, so a lone fragment here binds to a face that would probably be partly covered. Vibrations are taken on a rigid slab, so by the reduced mass the stretch of a bond to one of its N, other than H's, can be a quarter or more too low. The film is taken to be this form of the crystal, though it may grow in another, or be amorphous.", "method": "Plane-wave PAW DFT in our DFT code. rev-vdW-DF2 made the structures and vibrations, from starts that learned potentials proposed, and r²SCAN+rVV10, optB88-vdW and RPBE are single points on those structures. optB88-vdW is close kin to rev-vdW-DF2, so their agreement shows little, and RPBE has no dispersion, so it binds large fragments too weakly. A star marks what is adsorbed. Each fragment is alone in its cell on a clean face, where a film that grows is crowded and rough. Energies are electronic, with no zero-point energy unless they say so. The slab is Mo72N36, with its lowest 72 atoms held, in a cell of 1.08 nm² by 27.5 Å, with a dipole correction. Its k-mesh is 2×2 shifted for structures and 3×3 shifted for energies, which are extrapolated from a Gaussian smearing of 0.2 eV. Each energy had a search for lower electronic states. rev-vdW-DF2's also tested for a magnet, and the other methods have spin only where it found one. Wavenumbers are with the slab held still, so by the reduced mass the stretch of a bond to one of its atoms is too low, by up to about half where that atom is much the lighter. Reactants and products are each at their lowest found, and apart, from runs that aren't among those timed here. Atoms count as bonded within 1.22 times the sum of their covalent radii plus 0.1 Å, and hollows of different stacking aren't told apart.", "search": "The learned potential PET-MAD began 36 scans and 80 guesses with the bonds half made, and refined the lowest. Another learned potential climbed from 32 copies of the lowest tops. DFT tried 2 of the lowest paths, and a lower one may exist. Moves between sites and conformers are taken to be faster than the step. One calculator jumped between all these structures, which is the likely cause of any warning on its trajectory's energy.", "known_errors": ["Against 15 barriers of small molecules on Ru, Rh, Ir and NiAl, derived from measurements (three are those of functionals that match molecular beams, one of them RPBE), the mean absolute error was 0.41 eV (46% of the mean size) in rev-vdW-DF2, 0.50 (55%) in r²SCAN+rVV10, 0.35 (39%) in optB88-vdW and 0.16 (18%) in RPBE. On average rev-vdW-DF2 put the 7 from the gas 0.56 eV (77%) too low, the 5 splittings on the surface 0.29 eV (31%) too low and the 3 recombinations 0.28 eV (22%) too high. In rev-vdW-DF2, 29 differences between them of over 0.2 eV (0.87 on average) were 58% off, and 86% had the right sign. So rev-vdW-DF2 missed our pass mark (0.2 eV and 25%, with differences under 50% off and 85% right in sign). RPBE met it. Trends between faces are barely tested. No measured case had a halogen, a precursor or a large ligand, or was on Mo or a silicide.", "A random 162 steps were searched again on PET-MAD alone, about three times as hard and from another seed. In rev-vdW-DF2 its top was over 0.1 eV lower (about 14% of a typical barrier) in 24, and that much higher in 11. Only 10 of the lower ones were converged saddles that lead to the products, and those were at most 0.5 eV lower.", "As a test of the program alone, VASP made r²SCAN+rVV10 single points on the same structures for 1099 steps of smaller fragments without spin. Its barriers differed from our DFT code's by a mean 0.004 eV (0.6% of their mean size), and by at most 0.03."], "outcome": "The top is a saddle that was converged on DFT's forces, with a negative curvature along its mode. DFT relaxations from its two sides gave the structures before and after it. Those could stop at 0.05 eV/Å, so either may be a shelf and no true minimum.", "top_above_the_reactants_eV": {"rev-vdW-DF2": 1.72, "r²SCAN+rVV10": 1.78, "optB88-vdW": 1.74, "RPBE": 1.76, "range": "0.06 eV, 3% of their mean size (0.06 eV without RPBE)"}, "reaction_energy_eV": {"rev-vdW-DF2": 1.74, "r²SCAN+rVV10": 1.84, "optB88-vdW": 1.75, "RPBE": 1.74, "range": "0.10 eV, 6% of their mean size (0.10 eV without RPBE)", "signs": "agree"}, "rates": {"about": "By transition-state theory, at kT/h over the highest in free energy of the top and the two sides, with no tunnelling, diffusion or count of equivalent paths. Where two fragments meet, a constant is per site, and is to be multiplied by both coverages. The adsorbate's atoms vibrate harmonically on a rigid slab, with imaginary modes and those under 50 cm⁻¹ raised to that, which understates the entropy of what is loosely bound.", "°C": [200, 300, 400], "forward": {"rev-vdW-DF2_zero_point_change_to_the_top_eV": -0.14, "rev-vdW-DF2_prefactor_over_the_top_at_300_°C_per_s": "5.1e+11", "log10_rate_constant_per_s": {"rev-vdW-DF2": [-5.1, -2.1, -0.1], "r²SCAN+rVV10": [-5.8, -2.7, -0.6], "optB88-vdW": [-5.4, -2.4, -0.3], "RPBE": [-5.6, -2.6, -0.4], "range": [0.7, 0.6, 0.5], "range_without_RPBE": [0.7, 0.6, 0.5]}}, "backward": {"rev-vdW-DF2_zero_point_change_to_the_top_eV": 0.0, "rev-vdW-DF2_prefactor_over_the_top_at_300_°C_per_s": "4.3e+11", "log10_rate_constant_per_s": {"rev-vdW-DF2": [12.0, 11.9, 11.9], "r²SCAN+rVV10": [12.3, 12.2, 12.1], "optB88-vdW": [11.8, 11.8, 11.7], "RPBE": [11.4, 11.4, 11.4], "range": [0.9, 0.8, 0.7], "range_without_RPBE": [0.5, 0.4, 0.4]}}}, "in_rev-vdW-DF2": {"apart": {"NH3*": "N to 1 Mo", "Cl*": "Cl to 2 Mo", "HCl*": "Cl to 1 Mo", "NH2*": "N to 2 Mo"}, "along_the_path": {"before": {"eV_against_the_top_on_the_structures_mesh": -1.75, "parting_N1–H2_Å": 1.03, "forming_H2–Cl5_Å": 2.25, "bonded": "N to 1 Mo; Cl to 2 Mo"}, "top": {"eV_against_the_top_on_the_structures_mesh": 0.0, "parting_N1–H2_Å": 2.11, "forming_H2–Cl5_Å": 1.34, "bonded": "N to 2 Mo; Cl to 1 Mo"}, "after": {"eV_against_the_top_on_the_structures_mesh": 0.0, "parting_N1–H2_Å": 2.58, "forming_H2–Cl5_Å": 1.32, "bonded": "N to 2 Mo; Cl to 1 Mo"}}, "at_the_top": {"bonds_to_the_slab_Å": {"N1–Mo(s)": [2.22, 2.27], "Cl5–Mo(s)": [2.66]}, "own_bonds_Å": {"N1–H3": 1.02, "N1–H4": 1.02, "H2–Cl5": 1.34}, "bader_charge_e": -0.53, "bader_charges_e": {"N1": -1.18, "H2": 0.32, "H3": 0.34, "H4": 0.35, "Cl5": -0.35}, "work_function_eV": {"clean": 4.15, "with_it": 3.8}, "d_band_centre_of_the_bonded_atoms_when_clean_eV": -0.28, "largest_move_of_a_slab_atom_Å": 0.18, "wavenumbers_cm-1": "38i 88 135 186 240 257 410 446 576 722 878 1481 2274 3342 3430", "structure_Å": "N1 0.00 0.00 1.49; H2 -1.26 -1.55 2.16; H3 -0.83 0.27 2.02; H4 0.81 0.05 2.12; Cl5 -2.57 -1.74 2.34; Mo(s) 0.32 1.28 -0.30; Mo(s) 0.30 -1.48 -0.21; Mo(s) -2.67 -1.63 -0.32"}}, "notes": ["In r²SCAN+rVV10 the top lies below the reactants or the products, so the barrier is only the rise to the higher of those."], "doubts": ["Some of these results are doubtful; see the notes after them."], "notes_on_the_results": {"doubts": ["NH3* had the program's warning on its electronic state: density in vacuum."]}, "run_times": ["a search for a fragment's poses with the learned potential PET-MAD (112 atoms): 133 s on 16 vCPUs (AMD EPYC).", "a search for a step's saddles with the learned potential PET-MAD (113 atoms): 2,638 s on 16 vCPUs (AMD EPYC).", "rev-vdW-DF2 search for a saddle and its ends in our DFT code, with the learned potential PET-MAD choosing the steps, 2 runs (113 atoms): 903 to 1,373 s each on 16 vCPUs (AMD EPYC, Intel Xeon).", "rev-vdW-DF2 relaxation of a slab in our DFT code (108 atoms): 56 s on 16 vCPUs (AMD EPYC).", "rev-vdW-DF2 single point on a slab in our DFT code, with a search for lower electronic states, 3 runs (108 to 113 atoms): 31 to 1,487 s each on 16 vCPUs (AMD EPYC, Intel Xeon).", "r²SCAN+rVV10 single point on a slab in our DFT code, with a search for lower electronic states, 2 runs (108 to 113 atoms): 227 to 251 s each on 16 vCPUs (AMD EPYC).", "optB88-vdW single point on a slab in our DFT code, with a search for lower electronic states, 2 runs (108 to 113 atoms): 95 to 122 s each on 16 vCPUs (Intel Xeon).", "RPBE single point on a slab in our DFT code, with a search for lower electronic states, 2 runs (108 to 113 atoms): 71 to 122 s each on 16 vCPUs (AMD EPYC, Intel Xeon).", "searches for saddles and their ends with a learned potential, and not DFT (113 atoms): 58 s on one shared H100.", "rev-vdW-DF2 force constants of an adsorbate by finite differences in our DFT code (113 atoms): 1,308 s on 16 vCPUs (Intel Xeon)."]}